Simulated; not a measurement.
{"formula": "NbW", "space_group": "P4/nmm", "property": "relaxed structure and formation energy", "method": {"name": "r²SCAN", "program": "our DFT code", "known_error": "On alloys and other crystals with few anions or none in our tests, it missed measured formation enthalpies by 0.05 eV per atom and volumes by 1.5% on average. Its competing phases and elements may have used any of our builds. Put on one zero, their energies agreed within 0.13 meV per atom in nine of ten, but about one magnetic run in fifty ended in another state."}, "notes": ["A learned potential took the relaxation's first steps, and DFT finished it. No distortion of lower symmetry was looked for, except any that an order of spins or orbitals brings, so the crystal may be unstable against one.", "The values with spin–orbit coupling rest on a further run, with no atom moved. All the others leave it out. In our tests on six compounds, our DFT code and VASP differed by 0.01 eV per atom on average in the coupling's effect on the formation energy.", "The hull is built from a list of measured and predicted phases of these elements, in the same method. Most of those were relaxed by a learned potential and then loosely by DFT, which in a few left the potential's cell as it was.", "In our tests the cohesive energies of 22 transition metals missed by 0.4 eV per atom on average, and a compound carries its elements' errors in proportion.", "The states at the Fermi level are averaged over about 0.1 eV.", "A label such as Nb1 counts that element's sites, in the structure's order.", "The formation energy is relative to bcc Nb and bcc W."], "caution": "Some of these results are doubtful; see the notes after them.", "structure": {"origin_choice": 2, "cell": {"a": 4.546, "c": 6.495}, "sites": [["Nb", "2a", 0.75, 0.25, 0], ["Nb", "2c", 0.25, 0.25, 0.2542], ["W", "2b", 0.75, 0.25, 0.5], ["W", "2c", 0.25, 0.25, 0.7424]], "relaxed_in": "r²SCAN", "before_relaxation": {"source": "a calculated one from the Alexandria database", "space_group": "P4/nmm", "origin_choice": 2, "cell": {"a": 4.576, "c": 6.496}, "sites": [["Nb", "2a", 0.75, 0.25, 0], ["Nb", "2c", 0.25, 0.25, 0.254], ["W", "2b", 0.75, 0.25, 0.5], ["W", "2c", 0.25, 0.25, 0.7434]]}}, "values": {"formation_energy_eV_per_atom": -0.049, "energy_above_hull_meV_per_atom": 10, "cohesive_energy_eV_per_atom": 7.25, "band_gap_eV": 0.0, "states_at_fermi_level_per_eV_per_atom": 0.56, "unenhanced_sommerfeld_coefficient_mJ_per_K2_per_mol_of_atoms": 1.32, "density_g_per_cm3": 13.69, "volume_Å3_per_atom": 16.78, "magnetic_order": "none", "formation_energy_with_spin_orbit_eV_per_atom": -0.037, "band_gap_with_spin_orbit_eV": 0.0, "states_at_fermi_level_with_spin_orbit_per_eV_per_atom": 0.59, "dimensions_of_bonding": 3, "is_polar": false, "nearest_neighbours_Å": {"W–W": 2.77, "Nb–W": 2.78, "Nb–Nb": 2.81}, "neighbours": {"Nb1": "8 Nb (4 at 2.81 and 4 at 3.21 Å) and 6 W (4 at 2.82 and 2 at 3.25 Å)", "Nb2": "10 W (4 at 2.78 and 6 at 3.17 to 3.32 Å) and 4 Nb at 2.81 Å", "W1": "8 W (4 at 2.77 and 4 at 3.21 Å) and 6 Nb (4 at 2.78 and 2 at 3.25 Å)", "W2": "4 W at 2.77 Å and 10 Nb (4 at 2.82 and 6 at 3.17 to 3.32 Å)"}, "lowest_mixture_of_other_formulas": [{"formula": "Nb4W3", "space_group": "R-3m", "share_of_atoms": 0.7, "formation_energy_eV_per_atom": -0.044, "structure_is_from": "OQMD"}, {"formula": "NbW2", "space_group": "I4/mmm", "share_of_atoms": 0.3, "formation_energy_eV_per_atom": -0.06, "structure_is_from": "Alexandria"}], "energy_above_that_mixture_meV_per_atom": 0}, "notes_on_the_results": {"notes": ["The crystal lies 10 meV per atom above another structure of this formula, one from OQMD in space group Fd-3m. That structure has a formation energy of −0.058 eV per atom and 16.8 Å³ per atom, and is listed with 4 atoms in its primitive cell. On its own mesh of k-points, that structure's gap is zero in r²SCAN.", "No lower state came from starting with parallel spins."]}, "run_times": {"relaxation_and_ground_state": ["The learned potential PET-MAD, first guess at the structure, which DFT may not use (8 atoms): 13 s on 4 vCPUs (AMD EPYC).", "Our DFT code, r²SCAN single point, 5 runs (8 atoms): from 11 s (64 k-points, spin-polarised) to 22 s (640 k-points) on 4 vCPUs (Intel Xeon), summing to 71 s.", "Our DFT code, r²SCAN relaxation (8 atoms, 256 k-points, 6 steps): 15 s on 4 vCPUs (Intel Xeon).", "Our DFT code, r²SCAN relaxation (8 atoms, 640 k-points, 5 steps): 12 s on 16 vCPUs (Intel Xeon).", "Our DFT code, r²SCAN single point with band energies (8 atoms, 360 k-points, bands at 157 k-points): 18 s on 4 vCPUs (Intel Xeon).", "Our DFT code, r²SCAN single point with density of states (8 atoms, 245 k-points, 1,960-point k-mesh for the density of states): 16 s on 4 vCPUs (Intel Xeon).", "Our DFT code, r²SCAN+SOC single point with density of states (8 atoms, 245 k-points, 1,960-point k-mesh for the density of states): 41 s on 16 vCPUs (Intel Xeon).", "Together these used 23 vCPU-minutes."]}}